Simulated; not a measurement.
{"formula": "Sc3CoSi3", "space_group": "C2/m", "property": "magnetic ground state among collinear orders", "method": {"name": "r²SCAN", "program": "dft", "known_error": "On metals of V to Ni other than oxides and halides in our tests, it told rightly whether a magnet has a net moment or is an antiferromagnet in 82 of 96, made strong magnets' net moments 14% too large on average, and gave moments to 13 of 22 that have no magnetic order. Its competing phases and elements may have used any of our builds. Put on one zero, their energies agreed within 0.13 meV per atom in nine of ten, but about one magnetic run in fifty ended in another state."}, "notes": ["The moments are spins alone, and a site's is that within a sphere whose radius is about 0.4 of its atom's shortest bond.", "Plain r²SCAN's moments in the antiferromagnetic metals that we tested were about right where the measured ones are large, but 1 to 2 μB too high where those are about 2 μB or less. Plain r²SCAN also gives moments, small or large, to many metals that have no magnetic order."], "caution": "Some of these results are doubtful; see the notes after them.", "structure": {"cell": {"a": 9.833, "b": 3.969, "c": 12.745, "beta": 110.63}, "sites": [["Sc", "4i", 0.025, 0, 0.3799], ["Sc", "4i", 0.0991, 0, 0.9194], ["Sc", "4i", 0.2443, 0, 0.2271], ["Co", "4i", 0.2535, 0, 0.5862], ["Si", "4i", 0.3644, 0, 0.4541], ["Si", "4i", 0.3812, 0, 0.9241], ["Si", "4i", 0.4533, 0, 0.7592]], "relaxed_in": "r²SCAN", "starting_structure": "a calculated one from the Open Quantum Materials Database"}, "values": {"magnetic_order": "antiferromagnetic", "kind_of_order_is_decided_in_this_method": false, "net_moment_μB_per_formula_unit": 0.0, "site_moments_μB": {"Co": [0.7, -0.7]}, "list_of_orders": [{"order": "the ground state's order (spins opposed in none of the Co–Co pairs at 2.94 Å, none at 4.69 Å and all at 9.94 Å)", "energy_meV_per_magnetic_atom": -0.2}, {"order": "parallel spins", "energy_meV_per_magnetic_atom": 0}, {"order": "spins opposed in none of the Co–Co pairs at 2.94 Å, all at 4.69 Å and all at 9.94 Å", "energy_meV_per_magnetic_atom": 3.3}, {"order": "spins opposed in none of the Co–Co pairs at 2.94 Å, all at 4.69 Å and none at 9.94 Å", "energy_meV_per_magnetic_atom": 4.8}, {"order": "spins opposed in all of the Co–Co pairs at 2.94 Å, all at 4.69 Å and none at 9.94 Å (0.2 μB on Co)", "energy_meV_per_magnetic_atom": 27}]}, "ground_state": {"method": "r²SCAN", "program": "dft", "energy_above_hull_meV_per_atom": 0}, "notes_on_the_results": {"notes": ["By their coarse meshes of k-points, the list's energies can be several meV off.", "Learned potentials relaxed some other structures of this formula and put them higher, and DFT didn't calculate them, so one may still be lower.", "The magnetic order is undecided, since the lowest states are too close to rank with confidence. One of them has a net moment of 0.5 μB per formula unit, and the values are for another. Spins are parallel out to 9.83 Å, and opposed in 1/3 of the Co–Co pairs at 9.94 Å and in none at 10.16 Å. The spins form (001) layers 2.1 to 9.9 Å apart, two up and two down.", "This is the lowest state found from 14 collinear starts. The list's distances and energies, per Co, are from rougher runs with fewer k-points, on the structure relaxed from parallel spins. With the full k-points, and relaxed only where that promised a gain, this state lies 1.4 meV per Co below parallel spins. Relaxing this order promised next to no gain, so its structure is the one to which the parallel start relaxed. The list leaves out further states, from +6.0 up."]}}